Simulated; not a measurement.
{"formula": "Hf2CoCuSn2", "space_group": "P3m1", "property": "relaxed structure and formation energy", "method": {"name": "r²SCAN", "program": "dft", "known_error": "On alloys and other crystals with few anions or none in our tests, it missed measured formation enthalpies by 0.05 eV per atom and volumes by 1.5% on average. Its competing phases and elements may have used any of our builds. Put on one zero, their energies agreed within 0.13 meV per atom in nine of ten, but about one magnetic run in fifty ended in another state."}, "notes": ["A learned potential took the relaxation's first steps, and DFT finished it. No distortion of lower symmetry was looked for, except any that an order of spins or orbitals brings, so the crystal may be unstable against one.", "The values with spin–orbit coupling rest on a further run, with no atom moved. All the others leave it out.", "The hull is built from a list of measured and predicted phases of these elements, in the same method. Most of those were relaxed by a learned potential and then loosely by DFT, which in a few left the potential's cell as it was.", "In our tests the cohesive energies of 22 transition metals missed by 0.4 eV per atom on average, and a compound carries its elements' errors in proportion.", "A label such as Hf1 counts that element's sites, in the structure's order.", "Our list of phases has no other structure of this formula, so none was compared.", "The relaxed crystal is itself among the listed phases, one from the Materials Project.", "r²SCAN puts the magnetic metals Cr, Fe and Co too low in energy beside many of their compounds, so one that has been made can seem unstable, most of all where that element is among its competing phases. In our tests, the formation energies of CoSb, Co₂P, Zr₂Co, HfCo₂, FeGe, FeSi and Cr₃Si lay about 0.1 to 0.2 eV per atom above measured ones, but those of Pt's alloys with Cr or Fe (CrPt₃, FePt, FePt₃ and Fe₃Pt) lay about as far below. r²SCAN puts grey tin, the reference for Sn, about 0.1 eV per atom too far below white tin, the metal (against the real difference in Mehl et al., arXiv:2010.07168). So a metal's formation energy can be about 0.1 eV too high for each Sn atom, as our fit to measured intermetallics also finds, with a wide scatter. That changes its energy above the hull only where elemental Sn is a competing phase."], "caution": "Some of these results are doubtful; see the notes after them.", "values": {"formation_energy_eV_per_atom": -0.365, "energy_above_hull_meV_per_atom": 9, "cohesive_energy_eV_per_atom": 5.01, "band_gap_eV": 0.0, "states_at_fermi_level_per_eV_per_atom": 0.11, "unenhanced_sommerfeld_coefficient_mJ_per_K2_per_mol_of_atoms": 0.26, "density_g_per_cm3": 10.88, "volume_Å3_per_atom": 18.24, "magnetic_order": "none", "formation_energy_with_spin_orbit_eV_per_atom": -0.365, "band_gap_with_spin_orbit_eV": 0.0, "states_at_fermi_level_with_spin_orbit_per_eV_per_atom": 0.12, "dimensions_of_bonding": 3, "is_polar": true, "nearest_neighbours_Å": {"Co–Sn": 2.59, "Cu–Sn": 2.6, "Hf–Co": 2.66, "Hf–Cu": 2.72}, "neighbours": {"Hf1": "3 Co at 2.66 Å, 6 Sn (3 at 2.98 and 3 at 3.01 Å), 2 Hf at 3.25 and 3.53 Å and 3 Cu at 3.49 Å", "Hf2": "3 Cu at 2.72 Å, 6 Sn (3 at 2.97 and 3 at 3.10 Å), 2 Hf at 3.25 and 3.53 Å and 3 Co at 3.41 Å", "Co": "4 Sn (3 at 2.59 and 1 at 2.61 Å) and 6 Hf (3 at 2.66 and 3 at 3.41 Å)", "Cu": "4 Sn (3 at 2.60 and 1 at 2.71 Å) and 3 Hf at 2.72 Å", "Sn1": "3 Cu at 2.60 Å, 1 Co at 2.61 Å and 6 Hf (3 at 3.01 and 3 at 3.10 Å)", "Sn2": "3 Co at 2.59 Å, 1 Cu at 2.71 Å and 6 Hf (3 at 2.97 and 3 at 2.98 Å)"}, "lowest_mixture_of_other_formulas": [{"formula": "Hf3Co2CuSn3", "space_group": "P3m1", "share_of_atoms": 0.75, "formation_energy_eV_per_atom": -0.402, "structure_is_from": "our own calculations"}, {"formula": "HfCuSn", "space_group": "P6_3mc", "share_of_atoms": 0.25, "formation_energy_eV_per_atom": -0.292, "structure_is_from": "the Materials Project"}], "energy_above_that_mixture_meV_per_atom": 9}, "structure": {"cell": {"a": 4.316, "c": 6.784}, "sites": [["Hf", "1a", 0, 0, 0], ["Hf", "1a", 0, 0, 0.479], ["Co", "1b", "1/3", "2/3", 0.1361], ["Cu", "1c", "2/3", "1/3", 0.6401], ["Sn", "1b", "1/3", "2/3", 0.7513], ["Sn", "1c", "2/3", "1/3", 0.2411]], "relaxed_in": "r²SCAN", "before_relaxation": {"source": "a calculated one from the Materials Project", "space_group": "P3m1", "cell": {"a": 4.357, "c": 6.766}, "sites": [["Hf", "1a", 0, 0, 0], ["Hf", "1a", 0, 0, 0.4802], ["Co", "1b", "1/3", "2/3", 0.1389], ["Cu", "1c", "2/3", "1/3", 0.6459], ["Sn", "1b", "1/3", "2/3", 0.7516], ["Sn", "1c", "2/3", "1/3", 0.2415]]}}, "notes_on_the_results": {"notes": ["The states at the Fermi level are averaged over about 0.1 eV. Its bands overlap so little that this average may be what gives it most of them, so they and the Sommerfeld coefficient are only rough.", "The formation energy is relative to hcp Hf, ferromagnetic fcc Co (lower in r²SCAN than its usual form), fcc Cu and grey Sn.", "No lower state came from starting with parallel or opposed spins. The first, coarse run had moments, which died in the relaxation.", "It has no gap, as the valence and conduction bands overlap, by at least 0.18 eV.", "With spin–orbit coupling it has no gap, as the valence and conduction bands overlap by at least 0.21 eV. Without it there is none, as they overlap by at least 0.18 eV. The two overlaps come from different k-points, so a change in them needn't all be the coupling's.", "Its bands, in r²SCAN, touch or overlap only slightly, and that functional can close a real gap."]}, "run_times": {"relaxation_and_ground_state": ["r²SCAN single point, 10 runs: from 8 s (6 atoms, 384 k-points, light settings) to 4.7 min (12 atoms, 256 k-points, spin-polarised, light settings) on 4 vCPUs, summing to 9.8 min.", "r²SCAN relaxation, 2 runs (6 atoms, 450 k-points, spin-polarised, 6 steps): 34 to 57 s each on 4 vCPUs.", "r²SCAN single point with band energies, 4 runs (6 atoms, 450 k-points): from 10 s (bands at 22 k-points) to 85 s (bands at 823 k-points) on 4 vCPUs, summing to 2.8 min.", "r²SCAN single point with density of states (6 atoms, 240 k-points, 1,920-point k-mesh for the density of states): 17 s on 4 vCPUs (Intel Xeon 6975P-C).", "r²SCAN+SOC single point with density of states (6 atoms, 240 k-points, 1,920-point k-mesh for the density of states): 4 s on one H100 GPU.", "r²SCAN+SOC single point with band energies (6 atoms, 240 k-points, bands at 10 k-points): 49 s on 4 vCPUs (Intel Xeon Platinum 8488C).", "Together these used 61 vCPU-minutes and 4 s of an H100."]}}